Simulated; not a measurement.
{"formula": "CoRhAl2", "space_group": "P4/mmm", "property": "electric field gradients and quadrupole couplings", "method": {"name": "r²SCAN", "program": "dft", "known_error": "In our tests on 74 crystals, none a known magnet or with a U, 83 quadrupole couplings lay typically 10% from the measured ones, but small ones can be far off, and in four salts with nearly degenerate d orbitals Fe's Mössbauer splittings were mostly 1.6 to 3 times too large."}, "notes": ["The gradients are for atoms at rest. Vzz is the tensor's principal value of largest size. A coupling is the size of eQVzz/h, for the isotope's tabulated quadrupole moment Q (Stone, IAEA, INDC(NDS)-0833, 2021).", "The gradients are those of the magnetic state, whose order, uneven filling of the orbitals or slight distortion can give a site a gradient or an asymmetry that the structure's symmetry forbids. Where it makes a site's atoms differ, the largest is given. An NQR line leaves out the hyperfine field of that order, which would split it.", "The remaining notes are on the crystal's structure and ground state.", "r²SCAN puts the magnetic metals Cr, Fe and Co too low in energy beside many of their compounds, so one that has been made can seem unstable, most of all where that element is among its competing phases.", "r²SCAN can give a metal moments that are too large, or that the real one lacks, and can choose the wrong order."], "caution": "Some of these results are doubtful; see the notes after them.", "structure": {"cell": {"a": 2.922, "c": 5.771}, "sites": [["Co", "1a", 0, 0, 0], ["Rh", "1b", 0, 0, 0.5], ["Al", "2h", 0.5, 0.5, 0.2359]], "relaxed_in": "r²SCAN", "starting_structure": "a calculated one from the Alexandria database"}, "values": {"sites": {"Co": {"Vzz_1e21_V_per_m2": -0.5, "asymmetry": 0.0, "isotope": "59Co", "quadrupole_coupling_size_MHz": 5.12, "highest_NQR_line_MHz": 1.1}, "Rh": {"Vzz_1e21_V_per_m2": 0.82, "asymmetry": 0.0}, "Al": {"Vzz_1e21_V_per_m2": -0.04}}}, "ground_state": {"method": "r²SCAN", "program": "dft", "energy_above_hull_meV_per_atom": 8, "magnetic_order": "antiferromagnetic", "kind_of_order_is_decided_in_this_method": false}, "notes_on_the_results": {"notes": ["By Löwdin's projections, Al's p orbital along the axis of Vzz holds 0.76 electrons, and the two across it 0.77 each on average. These counts move charge from anions to cations, so they compare only between sites with like neighbours, and to about 0.03 electron. In our tests an imbalance of under 0.2 electron followed the gradient poorly.", "At Co and Rh, a coarser mesh of k-points may change the gradient by up to a quarter, or by 0.04 × 10²¹ V/m² where it is small.", "At Al the asymmetry comes out as 0.00, with Vzz along c (towards a neighbouring Al), and 27Al's coupling and highest NQR line as 0.13 and 0.039 MHz. Only Vzz is given as a value, and it shows only that the gradient is near zero, since in a metal so small a one may be mostly the k-mesh's noise.", "The remaining notes are on the crystal's structure and ground state.", "Learned potentials relaxed some other structures of this formula and put them higher, and DFT didn't calculate them, so one may still be lower.", "The magnetic order is undecided, since the lowest states are too close to rank with confidence."]}, "run_times": {"this_property": ["r²SCAN single point with electric field gradients, 2 runs (8 atoms, spin-polarised): 22 s (1,936 k-points) and 35 s (3,920 k-points) on 16 vCPUs (AMD EPYC).", "r²SCAN single point (8 atoms, 2,048 k-points, spin-polarised): 24 s on 16 vCPUs (AMD EPYC).", "Together these used 22 vCPU-minutes."]}}